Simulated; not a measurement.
{"pair": "Rb–Au", "atomic_numbers": [37, 79], "series": ["Short-range repulsion between Rb and another atom", "Short-range repulsion between Au and another atom"], "about": "The energy of two neutral atoms as they're pushed together, over that of the separate atoms in the same method. It sets how an ion scatters and slows in plasma etching, sputtering and implantation. Each value is that of the lowest electronic state found with the nuclei at rest. A real collision can be too fast to stay in that state, and can eject electrons, and in a solid the neighbours change the last few eV.", "method": "All-electron calculations in PySCF, spin-unrestricted, with scalar relativity (spin-free X2C), Gaussian nuclei, density fitting and no spin–orbit coupling. The basis is Dyall's uncontracted all-electron triple-zeta one, to which we added even-tempered diffuse functions, and d and f functions in its gaps. It has no counterpoise correction. Of the functionals, r²SCAN is the main one, and only ωB97M-V has a term for dispersion.", "search": "At each distance r²SCAN searched the spins and the numbers of filled σ, π, δ and φ orbitals, in the like double-zeta basis, with real orbitals and the symmetry C2v. It moved one electron at a time, tried the neighbouring distances' configurations and orbitals, and tried opposite spins on the two atoms. The other methods ranked up to twelve of its configurations within 2 eV of its lowest, in that basis. Its own lowest few and each of theirs were then run in the triple-zeta basis, where each method gives its lowest. They all start from r²SCAN's orbitals, so they can miss a state that it puts higher or lacks, as where Hartree–Fock would part the two spins further, or slide into another of the same symmetry. No solution's stability was tested, so one may be a saddle point, and too high. For each free atom, up to eight within 2 eV were run in every method. A d-block atom was also run from every high-spin filling of its s and d orbitals, and of their hybrids. Under about 100 eV, Hartree–Fock then made a like search of its own for the pair, and gives the lower of its two results. MP2 and CCSD(T) weren't run on that search's states.", "correlated_methods": "CCSD(T) is unrestricted MP2 in the triple-zeta basis, plus the difference between CCSD(T) and MP2 in the double-zeta one, without its highest empty orbitals. For the pair it's the lowest over the configurations that are lowest in r²SCAN, ωB97M-V or MP2. A run with an amplitude over 0.6 has broken down, and isn't counted, for the pair or for an atom. CCSD(T) also needs the same Hartree–Fock determinant in both bases. So under 100 eV it isn't given where a jump in the difference between their MP2 correlation energies suggests otherwise, as at about 0.2% of points. MP2 and CCSD(T) correlate the outer 20 of the 116 electrons, and are given only at distances where a gap still lies between those and the rest. In MP2 tests of four heavy pairs that freeze shallow shells, that raised the repulsion by up to 4% at 20 to 110 eV, and by up to 16% at a few eV.", "formulas": "ZBL, Kr–C and Molière aren't calculations of this pair. They're the general screened Coulomb formulas that simulators of sputtering and implantation use, with the last two on Firsov's screening length, as in SDTrimSP's manual (Mutzke et al., report IPP 2019-02).", "numerical_checks": "A sample of 89 pairs was searched again, about twice as widely. Atoms with open d shells are the hardest to search, and there is one such atom in 39 of those pairs, and two in 14. Of the sample's 1845 distances, the second search was over 0.05 eV lower at 5 (at worst by 0.08 eV, for Mg–La at 2.2 Å, or 4% of its energy of 2.11 eV), and the first at 4 (at worst by 0.12 eV, for Br–Zr at 2 Å, or 7.1% of its energy of -1.67 eV). At 24 test geometries of 12 pairs, a much finer grid, exact integrals on the same density, and dropping fewer nearly dependent functions each moved r²SCAN's repulsion by at most 0.004 eV, and at most 0.7%.", "lab_check": "This sort of pair hasn't been checked against measurements, which we have only for pairs of noble gases. Pairs of noble gases missed our check against 26 curves of 14 pairs, which were fitted to the scattering of fast beams between 1954 and 1974, and mostly come from one review (Leonas, Sov. Phys. Usp. 15, 266 (1973)). At the middles of those curves, from 0.4 to 78 eV, r²SCAN's closest approach is off by a mean 5.4% (the mark was 5%, the signed mean is +3.7% and the worst 13%), CCSD(T)'s by 5.4% and the ZBL formula's by 9.7%. In its changes between pairs, of a mean 0.61 Å, r²SCAN is off by 21% (the mark was a third), with the right sign in 219 of the 222 over 0.1 Å.", "free_atoms_in_r²SCAN": {"Rb": {"spin": 1, "highest_filled_level_eV": -2.49}, "Au": {"spin": 1, "highest_filled_level_eV": -6.33}}, "energies_eV": [{"distance_Å": 0.35, "r²SCAN": 9940.6, "LDA": 9917.6, "PBE0": 9935.0, "ωB97M-V": 9940.4, "Hartree–Fock": 9951.9, "ZBL": 10794.0, "Kr–C": 9677.9, "Molière": 11073.5}, {"distance_Å": 0.4, "r²SCAN": 6856.9, "LDA": 6837.7, "PBE0": 6852.8, "ωB97M-V": 6857.3, "Hartree–Fock": 6868.5, "ZBL": 7421.1, "Kr–C": 6588.1, "Molière": 7886.0}, {"distance_Å": 0.45, "r²SCAN": 4827.5, "LDA": 4810.9, "PBE0": 4824.1, "ωB97M-V": 4827.7, "Hartree–Fock": 4837.8, "ZBL": 5247.0, "Kr–C": 4607.0, "Molière": 5733.7}, {"distance_Å": 0.5, "r²SCAN": 3428.6, "LDA": 3415.5, "PBE0": 3425.7, "ωB97M-V": 3428.7, "Hartree–Fock": 3434.5, "MP2": 3429.7, "CCSD(T)": 3430.6, "ZBL": 3794.9, "Kr–C": 3294.1, "Molière": 4233.0}, {"distance_Å": 0.6, "r²SCAN": 1838.8, "LDA": 1829.6, "PBE0": 1837.2, "ωB97M-V": 1839.0, "Hartree–Fock": 1843.1, "MP2": 1838.6, "CCSD(T)": 1839.5, "ZBL": 2092.3, "Kr–C": 1775.4, "Molière": 2383.3}, {"distance_Å": 0.7, "r²SCAN": 1069.0, "LDA": 1061.9, "PBE0": 1068.2, "ωB97M-V": 1069.5, "Hartree–Fock": 1074.0, "MP2": 1069.7, "CCSD(T)": 1070.6, "ZBL": 1216.1, "Kr–C": 1009.1, "Molière": 1383.2}, {"distance_Å": 0.8, "r²SCAN": 646.8, "LDA": 640.9, "PBE0": 646.2, "ωB97M-V": 647.2, "Hartree–Fock": 651.9, "MP2": 647.7, "CCSD(T)": 648.6, "ZBL": 735.2, "Kr–C": 595.8, "Molière": 820.0}, {"distance_Å": 0.9, "r²SCAN": 396.2, "LDA": 391.5, "PBE0": 395.9, "ωB97M-V": 396.6, "Hartree–Fock": 400.7, "MP2": 396.8, "CCSD(T)": 397.7, "ZBL": 458.6, "Kr–C": 361.6, "Molière": 494.0}, {"distance_Å": 1.0, "r²SCAN": 245.9, "LDA": 242.2, "PBE0": 245.7, "ωB97M-V": 246.3, "Hartree–Fock": 249.8, "MP2": 246.1, "CCSD(T)": 246.9, "ZBL": 293.7, "Kr–C": 223.9, "Molière": 301.3}, {"distance_Å": 1.1, "r²SCAN": 155.3, "LDA": 152.3, "PBE0": 155.2, "ωB97M-V": 155.7, "Hartree–Fock": 158.8, "MP2": 155.2, "CCSD(T)": 156.1, "ZBL": 192.4, "Kr–C": 140.7, "Molière": 185.6}, {"distance_Å": 1.2, "r²SCAN": 99.63, "LDA": 97.16, "PBE0": 99.66, "ωB97M-V": 100.1, "Hartree–Fock": 103.0, "MP2": 99.43, "CCSD(T)": 100.3, "ZBL": 128.7, "Kr–C": 89.46, "Molière": 115.3}, {"distance_Å": 1.3, "r²SCAN": 64.54, "LDA": 62.42, "PBE0": 64.64, "ωB97M-V": 65.02, "Hartree–Fock": 67.82, "MP2": 64.3, "CCSD(T)": 65.11, "ZBL": 87.74, "Kr–C": 57.39, "Molière": 72.16}, {"distance_Å": 1.4, "r²SCAN": 41.93, "LDA": 40.07, "PBE0": 42.09, "ωB97M-V": 42.45, "Hartree–Fock": 45.17, "MP2": 41.7, "CCSD(T)": 42.48, "ZBL": 60.83, "Kr–C": 37.08, "Molière": 45.41}, {"distance_Å": 1.5, "r²SCAN": 27.15, "LDA": 25.51, "PBE0": 27.37, "ωB97M-V": 27.71, "Hartree–Fock": 30.34, "MP2": 26.96, "CCSD(T)": 27.69, "ZBL": 42.83, "Kr–C": 24.1, "Molière": 28.73}, {"distance_Å": 1.6, "r²SCAN": 17.41, "LDA": 15.95, "PBE0": 17.68, "ωB97M-V": 18.0, "Hartree–Fock": 20.55, "MP2": 17.26, "CCSD(T)": 17.95, "ZBL": 30.58, "Kr–C": 15.74, "Molière": 18.25}, {"distance_Å": 1.8, "r²SCAN": 6.617, "LDA": 5.443, "PBE0": 6.968, "ωB97M-V": 7.246, "Hartree–Fock": 9.613, "MP2": 6.574, "CCSD(T)": 7.133, "ZBL": 16.16, "Kr–C": 6.8, "Molière": 7.453}, {"distance_Å": 2.0, "r²SCAN": 1.674, "LDA": 0.717, "PBE0": 2.063, "ωB97M-V": 2.294, "Hartree–Fock": 4.471, "MP2": 1.696, "CCSD(T)": 2.139, "ZBL": 8.874, "Kr–C": 2.975, "Molière": 3.081}, {"distance_Å": 2.2, "r²SCAN": -0.72, "LDA": -1.501, "PBE0": -0.323, "ωB97M-V": -0.145, "Hartree–Fock": 1.847, "MP2": -0.691, "CCSD(T)": -0.334, "ZBL": 5.02, "Kr–C": 1.315, "Molière": 1.287}, {"distance_Å": 2.4, "r²SCAN": -1.92, "LDA": -2.556, "PBE0": -1.53, "ωB97M-V": -1.406, "Hartree–Fock": 0.418, "MP2": -1.912, "CCSD(T)": -1.615, "ZBL": 2.902, "Kr–C": 0.586, "Molière": 0.542}], "closest_approach": {"about": "The turning point of a head-on collision with that energy in the centre-of-mass frame, by interpolating each method's energies.", "values": [{"energy_eV": 1, "distance_Å": {"r²SCAN": 2.044, "LDA": 1.982, "PBE0": 2.073, "ωB97M-V": 2.089, "Hartree–Fock": 2.294, "MP2": 2.046, "CCSD(T)": 2.076, "ZBL": 2.806, "Kr–C": 2.268, "Molière": 2.258}, "formulas'_errors_in_%_of_r²SCAN's_distance": {"ZBL": 37.3, "Kr–C": 11.0, "Molière": 10.5}, "of_the_methods_but_Hartree–Fock": {"spread_in_%_of_r²SCAN's_distance": 5.2, "against_ZBL": "all stop the atoms closer together"}}, {"energy_eV": 3, "distance_Å": {"r²SCAN": 1.93, "LDA": 1.884, "PBE0": 1.949, "ωB97M-V": 1.961, "Hartree–Fock": 2.098, "MP2": 1.93, "CCSD(T)": 1.954, "ZBL": 2.388, "Kr–C": 1.998, "Molière": 2.006}, "formulas'_errors_in_%_of_r²SCAN's_distance": {"ZBL": 23.7, "Kr–C": 3.5, "Molière": 3.9}, "of_the_methods_but_Hartree–Fock": {"spread_in_%_of_r²SCAN's_distance": 4.0, "against_ZBL": "all stop the atoms closer together"}}, {"energy_eV": 10, "distance_Å": {"r²SCAN": 1.719, "LDA": 1.693, "PBE0": 1.725, "ωB97M-V": 1.732, "Hartree–Fock": 1.79, "MP2": 1.717, "CCSD(T)": 1.73, "ZBL": 1.959, "Kr–C": 1.708, "Molière": 1.734}, "formulas'_errors_in_%_of_r²SCAN's_distance": {"ZBL": 14.0, "Kr–C": -0.6, "Molière": 0.9}, "of_the_methods_but_Hartree–Fock": {"spread_in_%_of_r²SCAN's_distance": 2.3, "against_ZBL": "all stop the atoms closer together"}}, {"energy_eV": 30, "distance_Å": {"r²SCAN": 1.477, "LDA": 1.464, "PBE0": 1.479, "ωB97M-V": 1.481, "Hartree–Fock": 1.503, "MP2": 1.476, "CCSD(T)": 1.481, "ZBL": 1.606, "Kr–C": 1.449, "Molière": 1.49}, "formulas'_errors_in_%_of_r²SCAN's_distance": {"ZBL": 8.7, "Kr–C": -1.9, "Molière": 0.9}, "of_the_methods_but_Hartree–Fock": {"spread_in_%_of_r²SCAN's_distance": 1.2, "against_ZBL": "all stop the atoms closer together"}}, {"energy_eV": 100, "distance_Å": {"r²SCAN": 1.199, "LDA": 1.194, "PBE0": 1.199, "ωB97M-V": 1.2, "Hartree–Fock": 1.207, "MP2": 1.199, "CCSD(T)": 1.201, "ZBL": 1.265, "Kr–C": 1.175, "Molière": 1.23}, "formulas'_errors_in_%_of_r²SCAN's_distance": {"ZBL": 5.5, "Kr–C": -2.0, "Molière": 2.6}, "of_the_methods_but_Hartree–Fock": {"spread_in_%_of_r²SCAN's_distance": 0.6, "against_ZBL": "all stop the atoms closer together"}}, {"energy_eV": 300, "distance_Å": {"r²SCAN": 0.958, "LDA": 0.955, "PBE0": 0.958, "ωB97M-V": 0.958, "Hartree–Fock": 0.961, "MP2": 0.958, "CCSD(T)": 0.959, "ZBL": 0.995, "Kr–C": 0.939, "Molière": 1.001}, "formulas'_errors_in_%_of_r²SCAN's_distance": {"ZBL": 3.9, "Kr–C": -2.0, "Molière": 4.5}, "of_the_methods_but_Hartree–Fock": {"spread_in_%_of_r²SCAN's_distance": 0.4, "against_ZBL": "all stop the atoms closer together"}}, {"energy_eV": 1000, "distance_Å": {"r²SCAN": 0.713, "LDA": 0.712, "PBE0": 0.713, "ωB97M-V": 0.713, "Hartree–Fock": 0.714, "MP2": 0.713, "CCSD(T)": 0.713, "ZBL": 0.738, "Kr–C": 0.702, "Molière": 0.762}, "formulas'_errors_in_%_of_r²SCAN's_distance": {"ZBL": 3.5, "Kr–C": -1.6, "Molière": 6.8}, "of_the_methods_but_Hartree–Fock": {"spread_in_%_of_r²SCAN's_distance": 0.2, "against_ZBL": "all stop the atoms closer together"}}, {"energy_eV": 3000, "distance_Å": {"r²SCAN": 0.52, "LDA": 0.52, "PBE0": 0.52, "ωB97M-V": 0.52, "Hartree–Fock": 0.521, "MP2": 0.52, "CCSD(T)": 0.52, "ZBL": 0.538, "Kr–C": 0.514, "Molière": 0.559}, "formulas'_errors_in_%_of_r²SCAN's_distance": {"ZBL": 3.4, "Kr–C": -1.1, "Molière": 7.5}, "of_the_methods_but_Hartree–Fock": {"spread_in_%_of_r²SCAN's_distance": 0.1, "against_ZBL": "all stop the atoms closer together"}}]}, "momentum_transfer_cross_section": {"about": "The classical scattering integral of 1 − cos θ over the impact area, at that energy in the centre-of-mass frame, by our own quadrature. A calculated curve counts only where it's positive, so the pair's attraction is left out. The nuclear stopping is the energy that the moving atom loses to one at rest, integrated over the impact area, and so is that area times half its loss in a head-on collision. It's for the elements' mean masses, and leaves out electronic stopping.", "values": [{"energy_eV": 100, "area_Å²": {"r²SCAN": 5.17, "LDA": 5.11, "PBE0": 5.16, "ωB97M-V": 5.17, "Hartree–Fock": 5.23, "MP2": 5.16, "CCSD(T)": 5.18, "ZBL": 5.79, "Kr–C": 4.92, "Molière": 5.32}, "formulas'_errors_in_%_of_r²SCAN's_area": {"ZBL": 12.1, "Kr–C": -4.8, "Molière": 3.0}, "nuclear_stopping": {"Rb on Au": {"energy_in_the_laboratory_eV": 143, "eV_Å²": {"r²SCAN": 313.0, "ZBL": 350.0}}, "Au on Rb": {"energy_in_the_laboratory_eV": 330, "eV_Å²": {"r²SCAN": 721.0, "ZBL": 807.0}}}}, {"energy_eV": 300, "area_Å²": {"r²SCAN": 3.36, "LDA": 3.34, "PBE0": 3.36, "ωB97M-V": 3.36, "Hartree–Fock": 3.38, "MP2": 3.36, "CCSD(T)": 3.37, "ZBL": 3.65, "Kr–C": 3.22, "Molière": 3.61}, "formulas'_errors_in_%_of_r²SCAN's_area": {"ZBL": 8.4, "Kr–C": -4.2, "Molière": 7.4}, "nuclear_stopping": {"Rb on Au": {"energy_in_the_laboratory_eV": 430, "eV_Å²": {"r²SCAN": 611.0, "ZBL": 662.0}}, "Au on Rb": {"energy_in_the_laboratory_eV": 991, "eV_Å²": {"r²SCAN": 1410.0, "ZBL": 1530.0}}}}, {"energy_eV": 1000, "area_Å²": {"r²SCAN": 1.94, "LDA": 1.93, "PBE0": 1.94, "ωB97M-V": 1.94, "Hartree–Fock": 1.95, "MP2": 1.94, "CCSD(T)": 1.94, "ZBL": 2.07, "Kr–C": 1.86, "Molière": 2.17}, "formulas'_errors_in_%_of_r²SCAN's_area": {"ZBL": 6.5, "Kr–C": -3.9, "Molière": 12.0}, "nuclear_stopping": {"Rb on Au": {"energy_in_the_laboratory_eV": 1434, "eV_Å²": {"r²SCAN": 1170.0, "ZBL": 1250.0}}, "Au on Rb": {"energy_in_the_laboratory_eV": 3305, "eV_Å²": {"r²SCAN": 2710.0, "ZBL": 2880.0}}}}, {"energy_eV": 3000, "area_Å²": {"r²SCAN": 1.06, "LDA": 1.06, "PBE0": 1.06, "ωB97M-V": 1.06, "Hartree–Fock": 1.06, "MP2": 1.06, "CCSD(T)": 1.06, "ZBL": 1.14, "Kr–C": 1.04, "Molière": 1.23}, "formulas'_errors_in_%_of_r²SCAN's_area": {"ZBL": 7.3, "Kr–C": -2.3, "Molière": 16.0}, "nuclear_stopping": {"Rb on Au": {"energy_in_the_laboratory_eV": 4302, "eV_Å²": {"r²SCAN": 1930.0, "ZBL": 2070.0}}, "Au on Rb": {"energy_in_the_laboratory_eV": 9914, "eV_Å²": {"r²SCAN": 4450.0, "ZBL": 4780.0}}}}]}, "electronic_states": {"about": "In r²SCAN. The screening is the energy as a share of the bare nuclei's repulsion. The spin is the excess of electrons with one spin over those with the other, or 2S. Where S² is well over S(S + 1), the determinant mixes several spin states, and its spin needn't be the true ground state's. Other methods' spins are given where their lowest configuration's differs. A dipole is positive if the second atom's end is. The next configuration's energy is over the lowest's, and is given only where one that was run lies within 1 eV. It has to differ in its numbers of σ, π, δ or φ electrons, or of doubly filled orbitals.", "values": [{"distance_Å": 0.35, "screening": 0.0827, "electrons": "40 σ, 48 π, 22 δ, 6 φ", "spin": 4, "S²": 6.02, "highest_filled_level_eV": -4.49, "dipole_D": -2.77, "next_configuration_eV": 0.77, "starts_tried": 22}, {"distance_Å": 0.4, "screening": 0.0652, "electrons": "41 σ, 48 π, 22 δ, 5 φ", "spin": 4, "S²": 6.02, "highest_filled_level_eV": -3.09, "dipole_D": -2.34, "starts_tried": 28}, {"distance_Å": 0.45, "screening": 0.0516, "electrons": "42 σ, 48 π, 22 δ, 4 φ", "spin": 0, "S²": 1.01, "highest_filled_level_eV": -2.23, "dipole_D": -0.29, "spin_in_other_methods": {"LDA": 2, "PBE0": 2, "ωB97M-V": 2, "Hartree–Fock": 2}, "next_configuration_eV": 0.61, "starts_tried": 23}, {"distance_Å": 0.5, "screening": 0.0407, "electrons": "42 σ, 50 π, 20 δ, 4 φ", "spin": 2, "S²": 2.01, "highest_filled_level_eV": -2.81, "dipole_D": -0.5, "next_configuration_eV": 0.15, "starts_tried": 19}, {"distance_Å": 0.6, "screening": 0.0262, "electrons": "43 σ, 49 π, 20 δ, 4 φ", "spin": 2, "S²": 2.01, "highest_filled_level_eV": -2.61, "dipole_D": -2.12, "spin_in_other_methods": {"MP2": 0, "CCSD(T)": 0}, "next_configuration_eV": 0.35, "starts_tried": 19}, {"distance_Å": 0.7, "screening": 0.0178, "electrons": "43 σ, 49 π, 20 δ, 4 φ", "spin": 2, "S²": 2.01, "highest_filled_level_eV": -2.2, "dipole_D": -4.08, "spin_in_other_methods": {"ωB97M-V": 0, "MP2": 0, "CCSD(T)": 0}, "next_configuration_eV": 0.27, "starts_tried": 17}, {"distance_Å": 0.8, "screening": 0.0123, "electrons": "44 σ, 48 π, 20 δ, 4 φ", "spin": 0, "S²": 0.0, "highest_filled_level_eV": -2.68, "dipole_D": -4.35, "next_configuration_eV": 0.38, "starts_tried": 12}, {"distance_Å": 0.9, "screening": 0.00847, "electrons": "44 σ, 48 π, 20 δ, 4 φ", "spin": 0, "S²": 0.0, "highest_filled_level_eV": -3.04, "dipole_D": -3.61, "next_configuration_eV": 0.95, "starts_tried": 8}, {"distance_Å": 1.0, "screening": 0.00584, "electrons": "44 σ, 48 π, 20 δ, 4 φ", "spin": 0, "S²": 0.0, "highest_filled_level_eV": -3.2, "dipole_D": -3.79, "starts_tried": 8}, {"distance_Å": 1.1, "screening": 0.00406, "electrons": "44 σ, 48 π, 20 δ, 4 φ", "spin": 0, "S²": 0.0, "highest_filled_level_eV": -3.27, "dipole_D": -4.17, "starts_tried": 8}, {"distance_Å": 1.2, "screening": 0.00284, "electrons": "44 σ, 48 π, 20 δ, 4 φ", "spin": 0, "S²": 0.0, "highest_filled_level_eV": -3.28, "dipole_D": -4.6, "starts_tried": 8}, {"distance_Å": 1.3, "screening": 0.00199, "electrons": "44 σ, 48 π, 20 δ, 4 φ", "spin": 0, "S²": 0.0, "highest_filled_level_eV": -3.27, "dipole_D": -5.01, "starts_tried": 8}, {"distance_Å": 1.4, "screening": 0.00139, "electrons": "44 σ, 48 π, 20 δ, 4 φ", "spin": 0, "S²": 0.0, "highest_filled_level_eV": -3.27, "dipole_D": -5.36, "starts_tried": 8}, {"distance_Å": 1.5, "screening": 0.000968, "electrons": "44 σ, 48 π, 20 δ, 4 φ", "spin": 0, "S²": 0.0, "highest_filled_level_eV": -3.29, "dipole_D": -5.63, "starts_tried": 8}, {"distance_Å": 1.6, "screening": 0.000662, "electrons": "44 σ, 48 π, 20 δ, 4 φ", "spin": 0, "S²": 0.0, "highest_filled_level_eV": -3.36, "dipole_D": -5.82, "starts_tried": 8}, {"distance_Å": 1.8, "screening": 0.000283, "electrons": "44 σ, 48 π, 20 δ, 4 φ", "spin": 0, "S²": 0.0, "highest_filled_level_eV": -3.6, "dipole_D": -6.09, "starts_tried": 8}, {"distance_Å": 2.0, "screening": 7.95e-05, "electrons": "44 σ, 48 π, 20 δ, 4 φ", "spin": 0, "S²": 0.0, "highest_filled_level_eV": -3.91, "dipole_D": -6.41, "starts_tried": 8}, {"distance_Å": 2.2, "screening": -3.77e-05, "electrons": "44 σ, 48 π, 20 δ, 4 φ", "spin": 0, "S²": 0.0, "highest_filled_level_eV": -4.17, "dipole_D": -6.87, "starts_tried": 7}, {"distance_Å": 2.4, "screening": -0.000109, "electrons": "44 σ, 48 π, 20 δ, 4 φ", "spin": 0, "S²": 0.0, "highest_filled_level_eV": -4.3, "dipole_D": -7.46, "starts_tried": 5}]}, "convergence_with_the_basis": [{"distance_Å": 0.5, "r²SCAN_eV": {"double_zeta": 3455.9, "triple_zeta": 3428.6, "quadruple_zeta": 3424.8}, "triple_over_quadruple_in_%": 0.1}, {"distance_Å": 1.0, "r²SCAN_eV": {"double_zeta": 247.8, "triple_zeta": 245.9, "quadruple_zeta": 244.7}, "triple_over_quadruple_in_%": 0.5}, {"distance_Å": 1.5, "r²SCAN_eV": {"double_zeta": 27.68, "triple_zeta": 27.15, "quadruple_zeta": 26.99}, "triple_over_quadruple_in_%": 0.6}, {"distance_Å": 2.0, "r²SCAN_eV": {"double_zeta": 1.749, "triple_zeta": 1.674, "quadruple_zeta": 1.643}, "triple_over_quadruple_in_%": 1.9}], "against_VASP": {"about": "How close VASP's PAW files can come. These are other runs than those above: r²SCAN without spin and with Fermi smearing of 0.3 eV, for the pair and its atoms, so that both codes treat spin and occupations alike. The values are free energies. VASP had its PBE-made files, a cubic box of 11 Å and the stated cutoff. Its error is against PySCF with all electrons, and includes those of its frozen cores, its overlapping spheres, its cutoff and its box, and that of PySCF's basis. The box's reached 3.5% in tests with Cs, at 3 eV. VASP's error is given as a percentage only where the all-electron repulsion is over 3 eV. A null is a run that didn't converge or finish, as VASP's may not where its spheres overlap far.", "values": [{"distance_Å": 1.1, "all_electrons_eV": 155.5, "VASP_eV": {"Rb_pv and Au at 400 eV": 108.9, "Rb_sv and Au at 400 eV": 118.0, "Rb_sv_GW and Au_sv_GW at 900 eV": 165.9}, "error_in_%": {"Rb_pv and Au at 400 eV": -29.9, "Rb_sv and Au at 400 eV": -24.1, "Rb_sv_GW and Au_sv_GW at 900 eV": 6.7}}, {"distance_Å": 1.2, "all_electrons_eV": 99.83, "VASP_eV": {"Rb_pv and Au at 400 eV": 75.62, "Rb_sv and Au at 400 eV": 83.86, "Rb_sv_GW and Au_sv_GW at 900 eV": 109.7}, "error_in_%": {"Rb_pv and Au at 400 eV": -24.3, "Rb_sv and Au at 400 eV": -16.0, "Rb_sv_GW and Au_sv_GW at 900 eV": 9.9}}, {"distance_Å": 1.3, "all_electrons_eV": 64.74, "VASP_eV": {"Rb_pv and Au at 400 eV": 52.91, "Rb_sv and Au at 400 eV": 61.81, "Rb_sv_GW and Au_sv_GW at 900 eV": 70.44}, "error_in_%": {"Rb_pv and Au at 400 eV": -18.3, "Rb_sv and Au at 400 eV": -4.5, "Rb_sv_GW and Au_sv_GW at 900 eV": 8.8}}, {"distance_Å": 1.4, "all_electrons_eV": 42.14, "VASP_eV": {"Rb_pv and Au at 400 eV": 37.22, "Rb_sv and Au at 400 eV": 44.1, "Rb_sv_GW and Au_sv_GW at 900 eV": 44.59}, "error_in_%": {"Rb_pv and Au at 400 eV": -11.7, "Rb_sv and Au at 400 eV": 4.7, "Rb_sv_GW and Au_sv_GW at 900 eV": 5.8}}, {"distance_Å": 1.5, "all_electrons_eV": 27.36, "VASP_eV": {"Rb_pv and Au at 400 eV": 26.15, "Rb_sv and Au at 400 eV": 29.99, "Rb_sv_GW and Au_sv_GW at 900 eV": 28.1}, "error_in_%": {"Rb_pv and Au at 400 eV": -4.4, "Rb_sv and Au at 400 eV": 9.6, "Rb_sv_GW and Au_sv_GW at 900 eV": 2.7}}, {"distance_Å": 1.6, "all_electrons_eV": 17.63, "VASP_eV": {"Rb_pv and Au at 400 eV": 18.21, "Rb_sv and Au at 400 eV": 19.7, "Rb_sv_GW and Au_sv_GW at 900 eV": 17.73}, "error_in_%": {"Rb_pv and Au at 400 eV": 3.3, "Rb_sv and Au at 400 eV": 11.8, "Rb_sv_GW and Au_sv_GW at 900 eV": 0.6}}, {"distance_Å": 1.8, "all_electrons_eV": 6.848, "VASP_eV": {"Rb_pv and Au at 400 eV": 8.298, "Rb_sv and Au at 400 eV": 7.732, "Rb_sv_GW and Au_sv_GW at 900 eV": 6.841}, "error_in_%": {"Rb_pv and Au at 400 eV": 21.2, "Rb_sv and Au at 400 eV": 12.9, "Rb_sv_GW and Au_sv_GW at 900 eV": -0.1}}, {"distance_Å": 2.0, "all_electrons_eV": 1.913, "VASP_eV": {"Rb_pv and Au at 400 eV": 2.994, "Rb_sv and Au at 400 eV": 2.284, "Rb_sv_GW and Au_sv_GW at 900 eV": 1.967}}, {"distance_Å": 2.2, "all_electrons_eV": -0.477, "VASP_eV": {"Rb_pv and Au at 400 eV": 0.154, "Rb_sv and Au at 400 eV": -0.296, "Rb_sv_GW and Au_sv_GW at 900 eV": -0.411}}, {"distance_Å": 2.4, "all_electrons_eV": -1.676, "VASP_eV": {"Rb_pv and Au at 400 eV": -1.332, "Rb_sv and Au at 400 eV": -1.575, "Rb_sv_GW and Au_sv_GW at 900 eV": -1.612}}]}, "run_times": ["a free atom's levels in PySCF, in r²SCAN and then Hartree–Fock, to choose its frozen core, 2 runs (1 atoms): 5 to 28 s each on 16 vCPUs (AMD EPYC).", "all-electron runs of a free atom in PySCF: a search of its configurations in r²SCAN, and then LDA, PBE0, ωB97M-V, Hartree–Fock, MP2 and CCSD(T), 2 runs (1 atoms): 30 to 216 s each on 16 vCPUs (AMD EPYC).", "all-electron runs of the pair at each distance in PySCF: a search of its configurations in r²SCAN, and then LDA, PBE0, ωB97M-V, Hartree–Fock, MP2 and CCSD(T) (2 atoms): 6,571 s on 32 vCPUs (AMD EPYC).", "a search of the pair's configurations, in all-electron Hartree–Fock in PySCF (2 atoms): 946 s on 32 vCPUs (AMD EPYC).", "all-electron runs of a free atom in PySCF, from each high-spin filling of its s and d orbitals: r²SCAN, LDA, PBE0, ωB97M-V, Hartree–Fock, MP2 and CCSD(T) (1 atoms): 109 s on 16 vCPUs (AMD EPYC).", "all-electron r²SCAN single points without spin in PySCF, of the pair and its atoms (2 atoms): 279 s on 16 vCPUs (Intel Xeon)."]}